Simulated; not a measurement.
{"formula": "C18H22MgO14", "space_group": "P-1", "property": "Bader charges", "method": {"name": "r²SCAN+rVV10, with Bader's analysis of the density", "program": "our DFT code", "known_error": "In our tests on over 100 crystals, our DFT code's and VASP's mean charges of an element differed by 0.01 e in the median, and by about 0.3 e at most, in perchlorates, where our DFT code's match a calculation with all the electrons."}, "notes": ["Sites are numbered by element in the order of the structure's list, and are given only where an element's atoms differ by 0.05 e or more.", "A Bader charge is not an oxidation state: in a salt it's usually smaller, and in an alloy it also counts how the atoms share the space.", "Our own script averages the atoms' charges, and gives any maximum of the density on a bond between two like atoms of a non-metal or metalloid to those atoms.", "The remaining notes are on the crystal's structure and ground state.", "In a crystal of molecules, the gap in r²SCAN+rVV10 was typically 35 to 45% narrower than by G₀W₀ in our tests."], "structure": {"cell": {"a": 4.832, "b": 5.507, "c": 18.069, "alpha": 92.16, "beta": 93.29, "gamma": 94.36}, "sites": [["Mg", "1a", 0, 0, 0], ["H", "2i", 0.1434, 0.271, 0.678], ["H", "2i", 0.1608, 0.4249, 0.419], ["H", "2i", 0.1359, 0.6339, 0.7463], ["H", "2i", 0.1924, 0.7734, 0.2237], ["H", "2i", 0.2152, 0.7274, 0.1023], ["H", "2i", 0.2455, 0.3811, 0.0493], ["H", "2i", 0.3815, 0.8183, 0.484], ["H", "2i", 0.4339, 0.9587, 0.1016], ["H", "2i", 0.3872, 0.4919, 0.8026], ["H", "2i", 0.4464, 0.2852, 0.989], ["H", "2i", 0.494, 0.4761, 0.3225], ["C", "2i", 0.0032, 0.1087, 0.6793], ["C", "2i", 0.0156, 0.9255, 0.6242], ["C", "2i", 0.1075, 0.6942, 0.8631], ["C", "2i", 0.1673, 0.2833, 0.3759], ["C", "2i", 0.1828, 0.9164, 0.2662], ["C", "2i", 0.2252, 0.9605, 0.5689], ["C", "2i", 0.2768, 0.6576, 0.796], ["C", "2i", 0.3563, 0.3115, 0.3211], ["C", "2i", 0.3619, 0.1281, 0.2657], ["O", "2i", 0.1101, 0.4448, 0.134], ["O", "2i", 0.1951, 0.8586, 0.9109], ["O", "2i", 0.2253, 0.7826, 0.5186], ["O", "2i", 0.2543, 0.3123, -0.0017], ["O", "2i", 0.2937, 0.855, 0.0716], ["O", "2i", 0.3883, 0.1454, 0.571], ["O", "2i", 0.4678, 0.8642, 0.7913]], "relaxed_in": "r²SCAN+rVV10", "starting_structure": "a measured one from the Crystallography Open Database"}, "values": {"mean_charges_e": {"Mg": 1.77, "H": 0.34, "C": 0.48, "O": -1.27}, "charges_of_unlike_sites_e": {"H1": 0.07, "H2": 0.11, "H3": 0.08, "H4": 0.08, "H5": 0.65, "H6": 0.63, "H7": 0.66, "H8": 0.64, "H9": 0.07, "H10": 0.63, "H11": 0.07, "C1": -0.02, "C2": -0.01, "C3": 1.76, "C4": -0.03, "C5": -0.01, "C6": 1.65, "C7": 0.46, "C8": -0.02, "C9": 0.51, "O1": -1.29, "O2": -1.33, "O3": -1.24, "O4": -1.3, "O5": -1.3, "O6": -1.25, "O7": -1.17}, "mean_basin_volumes_Å3": {"Mg": 4.6, "H": 4.1, "C": 8.7, "O": 16.0}}, "ground_state": {"method": "r²SCAN+rVV10", "program": "our DFT code", "energy_above_hull_meV_per_atom": 151, "magnetic_order": "none"}, "notes_on_the_results": {"notes": ["The remaining notes are on the crystal's structure and ground state.", "Its volume ends 8% smaller than in the measured structure from which it began. The calculation leaves out thermal and zero-point expansion."]}, "run_times": {"this_property": ["Our DFT code, r²SCAN+rVV10 single point with Bader charges (55 atoms, 80 k-points): 21 s on 16 vCPUs (AMD EPYC)."]}}